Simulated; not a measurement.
{"formula": "MnNp3S6", "space_group": "Cmc2_1", "property": "magnetic ordering temperature, exchange couplings and magnons", "method": {"name": "r²SCAN fit to collinear orders' energies, with a classical Monte Carlo", "program": "The DFT code and UppASD 6.0.2", "known_error": "On insulators in our tests, it came within a quarter of the measured ordering temperature for 8 of 17, and was mostly too high."}, "notes": ["These values belong to the calculated collinear order, which may well not be the real one, and another order would have others.", "The couplings are from the energies of collinear orders, with the relaxed crystal held. 23 runs were made, in cells of up to 40 atoms. The k-meshes have 24 to 48 points. The order's distortion, which is averaged out of the structure, is left out of these runs too. It lowers the calculated order, so the model can understate that order's stability and its ordering temperature.", "The Curie–Weiss temperature is much rougher than an ordering temperature, and can have the wrong sign where couplings compete.", "For Cr, Mn, Fe and Ni, r²SCAN's couplings are about 1.2 to 2.2 times too strong (judging by Alaei et al., arXiv:2504.15764). Classical spins order too low, which partly hides that in the temperature.", "An element's sites are numbered as they come in the structure.", "The remaining notes are on the crystal's structure and ground state.", "A partly filled 5f shell has several states in r²SCAN, and a calculation can end in one that is up to 0.1 eV per atom above the lowest, with another gap and another ranking of the magnetic orders.", "The ground state's moments on neptunium are the spins alone, without the orbital moments that spin–orbit coupling brings. The real moments on neptunium, and their order, may be quite different, or they may vanish.", "r²SCAN puts the filled 5f levels of neptunium too high and the empty ones too low, so the real gap may be much wider than r²SCAN's.", "The ground state's band edges weren't searched for again with spin–orbit coupling, so its gap with that may be too wide. The ground state's two gaps alone don't show whether spin–orbit coupling has inverted the bands.", "With spin–orbit coupling a gap in r²SCAN is usually too narrow, unless the bands are inverted, so it needn't be nearer the real one than the gap without.", "r²SCAN can choose the wrong magnetic order, or give one to a crystal that really has none."], "caution": "The crystal's structure or ground state is in some doubt; see the notes after the results.", "values": {"neel_temperature_K": null}, "structure": {"cell": {"a": 10.876, "b": 13.326, "c": 6.601}, "sites": [["Mn", "4a", 0, 0.1956, 0], ["Np", "4a", 0, 0.3932, 0.3876], ["Np", "8b", 0.181, 0.1024, 0.4608], ["S", "4a", 0, 0.0341, 0.1605], ["S", "4a", 0, 0.2258, 0.6435], ["S", "8b", 0.1583, 0.4719, 0.6686], ["S", "8b", 0.1644, 0.2705, 0.1882]], "relaxed_in": "r²SCAN", "starting_structure": "a calculated one from the Alexandria database"}, "ground_state": {"method": "r²SCAN", "program": "dft", "energy_above_hull_meV_per_atom": 33, "magnetic_order": "antiferromagnetic"}, "notes_on_the_results": {"notes": ["Because of the f moments of Np, none of the figures below is given as a value.", "They are fitted to E = −Σ J e·e over pairs of unit vectors, so a positive J favours parallel spins. There are 16 couplings, out to 5.8 Å, which take in those of longer bonds. Of the couplings, 4 are too small to tell from none, and taken as none. The fit has no separate term for one bond within that reach, at 5.61 Å, so its coupling is either missing or taken in by others. The fit misses the energies by 2.1 meV per spin, where those energies span 53 meV per spin. So large a misfit could hide weak couplings that matter, so the results are rough. The spins are Mn 5.0, Np1 3.2 and Np2 3.9 μB, by the orders' net moments. Spin–orbit coupling is left out, and the functional describes the f moments of Np badly, so what follows may be far from the truth.", "The chief couplings in meV, each with the first atom's number of such neighbours and how their spins lie: Mn–Np1 +7.9 (1 at 3.67 Å, parallel), −6.0 (1 at 5.53 Å, parallel); Np2–Np2 −18.4 (1 at 3.94 Å, opposed), −3.7 (2 at 5.35 Å, half opposed); Mn–Np2 −2.8 (2 at 4.25 Å, half opposed), +5.8 (2 at 4.40 Å, parallel), +3.7 (2 at 4.44 Å, half opposed); Np1–Np1 −13.6 (2 at 4.36 Å, parallel); Np1–Np2 +11.5 (2 at 4.37 Å, half opposed), +12.4 (2 at 4.47 Å, parallel), +6.0 (2 at 4.47 Å, parallel), +13.5 (2 at 5.13 Å, parallel).", "All of one atom's couplings add up to: Mn +13.5, Np1 +38.4, Np2 +56.1 meV. In such a sum each counts as positive where it favours this order. In the model, parallel spins lie 4.9 meV per spin above this order, with the structure held.", "Cooled in UppASD, the model ends in a spiral or canted state, 0.85 meV per spin below this order. That gain is 4.0% of the cooled state's energy. In that state the Np1–Np2 pairs at 4.37 Å that are opposed in this order have a mean cosine of +0.22, and the Np1–Np2 pairs at 4.37 Å that are parallel in this order have a mean cosine of +0.21. The gain is under twice what the fit misses its own energies by, so it doesn't show which state is really lower.", "In a classical Monte Carlo (UppASD) the cooled state orders at 83 K, against 188 K in mean field. That state isn't the collinear order that was calculated. The Curie–Weiss temperature is +99 K for these classical spins.", "With the same couplings, quantum spins that all had one S would have mean-field and Curie–Weiss temperatures (S + 1)/S times as large as these classical ones. But the model's moments differ in size, and if the real spins do too, no such factor holds.", "The remaining notes are on the crystal's structure and ground state.", "In its magnetic order, a distortion shifts atoms by up to 0.02 Å, which is averaged out in the structure that is given."]}, "run_times": {"this_property": ["r²SCAN single point, 23 runs (spin-polarised): from 99 s (20 atoms, 48 k-points) to 3.9 h (40 atoms, 30 k-points) on 16 vCPUs, summing to 11 h.", "r²SCAN single point, with its SCF unconverged (40 atoms, 30 k-points, spin-polarised): 10 min on 16 vCPUs (Intel Xeon).", "UppASD, classical Heisenberg Monte Carlo temperature scan with the model's ground state (16 spins and 80 couplings per cell, supercells of some thousands of spins): 27 s on 16 vCPUs (AMD EPYC).", "Together these used 182 vCPU-hours."]}}